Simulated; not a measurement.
{"formula": "Rh2PtBi4", "space_group": "Fdd2", "property": "relaxed structure and formation energy", "method": {"name": "r²SCAN", "program": "dft", "known_error": "On compounds other than oxides and halides in our tests, it missed measured formation enthalpies by 0.06 eV per atom and volumes by 1.6% on average. Its competing phases and elements may have used any of our builds. Put on one zero, their energies agreed within 0.13 meV per atom in nine of ten, but about one magnetic run in fifty ended in another state."}, "notes": ["A learned potential took the relaxation's first steps, and DFT finished it. No distortion of lower symmetry was looked for, except any that an order of spins or orbitals brings, so the crystal may be unstable against one.", "The values with spin–orbit coupling rest on a further run, with no atom moved. All the others leave it out. In our tests on four compounds of Pb, formation energies lay 0.12 eV per atom below measured enthalpies on average without the coupling, and 0.03 below with it.", "The hull is built from a list of measured and predicted phases of these elements, in the same method. Most of those were relaxed by a learned potential and then loosely by DFT, which in a few left the potential's cell as it was.", "In our tests the cohesive energies of 22 transition metals missed by 0.4 eV per atom on average, and a compound carries its elements' errors in proportion.", "Without spin–orbit coupling, which lowers free atoms of Tl, Pb, Bi and Po, the cohesive energy is too high.", "The states at the Fermi level are averaged over about 0.1 eV.", "A label such as Bi1 counts that element's sites, in the structure's order.", "The formation energy is relative to fcc Rh, fcc Pt and rhombohedral Bi.", "Our list of phases has no other structure of this formula, so none was compared."], "values": {"formation_energy_eV_per_atom": -0.184, "energy_above_hull_meV_per_atom": 46, "cohesive_energy_eV_per_atom": 3.85, "band_gap_eV": 0.0, "states_at_fermi_level_per_eV_per_atom": 0.67, "unenhanced_sommerfeld_coefficient_mJ_per_K2_per_mol_of_atoms": 1.57, "density_g_per_cm3": 12.34, "volume_Å3_per_atom": 23.77, "magnetic_order": "none", "formation_energy_with_spin_orbit_eV_per_atom": -0.107, "band_gap_with_spin_orbit_eV": 0.0, "states_at_fermi_level_with_spin_orbit_per_eV_per_atom": 0.66, "dimensions_of_bonding": 3, "is_polar": true, "nearest_neighbours_Å": {"Rh–Bi": 2.7, "Pt–Bi": 2.74}, "neighbours": {"Rh": "6 Bi at 2.70 to 2.84 Å and 1 Pt at 2.87 Å", "Pt": "6 Bi (2 at 2.74, 2 at 2.82 and 2 at 2.85 Å) and 2 Rh at 2.87 Å", "Bi1": "3 Rh (1 at 2.76, 1 at 2.79 and 1 at 2.84 Å) and 2 Pt at 2.82 and 2.85 Å", "Bi2": "3 Rh (1 at 2.70, 1 at 2.73 and 1 at 2.79 Å) and 1 Pt at 2.74 Å"}, "shortest_distances_of_other_pairs_Å": {"Bi–Bi": 3.56}, "lowest_mixture_of_other_formulas": [{"formula": "RhPt2Bi4", "space_group": "C2/m", "share_of_atoms": 0.5, "formation_energy_eV_per_atom": -0.255, "structure_is_from": "Alexandria"}, {"formula": "RhBi", "space_group": "P6_3/mmc", "share_of_atoms": 0.286, "formation_energy_eV_per_atom": -0.192, "structure_is_from": "the Materials Project"}, {"formula": "RhBi2", "space_group": "P2_1/c", "share_of_atoms": 0.214, "formation_energy_eV_per_atom": -0.22, "structure_is_from": "the Materials Project"}], "energy_above_that_mixture_meV_per_atom": 46}, "structure": {"cell": {"a": 11.408, "b": 14.111, "c": 8.268}, "sites": [["Rh", "16b", -0.0011, 0.2453, 0], ["Pt", "8a", 0, 0, 0.7636], ["Bi", "16b", 0.1215, 0.4206, 0.9945], ["Bi", "16b", 0.1241, 0.1675, 0.2583]], "relaxed_in": "r²SCAN", "before_relaxation": {"source": "a calculated one from the Alexandria database", "space_group": "Fdd2", "cell": {"a": 11.525, "b": 14.176, "c": 8.338}, "sites": [["Rh", "16b", 0.0001, 0.2457, 0], ["Pt", "8a", 0, 0, 0.7656], ["Bi", "16b", 0.1208, 0.4212, 0.9938], ["Bi", "16b", 0.1236, 0.1668, 0.2595]]}}, "notes_on_the_results": {"notes": ["No lower state came from starting with parallel or opposed spins."]}, "run_times": {"relaxation_and_ground_state": ["The learned potential PET-MAD, first guess at the structure, which DFT may not use (14 atoms): 12 s on 4 vCPUs (AMD EPYC).", "r²SCAN single point, 3 runs (14 atoms): from 32 s (5×5×5 k-mesh, light settings) to 44 s (108 k-points, light settings) on 4 vCPUs (Intel Xeon), summing to 1.9 min.", "r²SCAN single point, 9 runs: from 10 s (14 atoms, 5×5×5 k-mesh, spin-polarised, light settings) to 84 s (28 atoms, 54 k-points, spin-polarised, light settings) on 16 vCPUs, summing to 5.3 min.", "r²SCAN relaxation (14 atoms, 128 k-points, 5 steps): 28 s on 16 vCPUs (Intel Xeon).", "r²SCAN single point with band energies (14 atoms, 189 k-points, bands at 131 k-points): 43 s on 16 vCPUs (Intel Xeon).", "r²SCAN single point with density of states (14 atoms, 4×4×4 k-mesh, 8×8×8 k-mesh for the density of states): 39 s on 16 vCPUs (Intel Xeon).", "r²SCAN+SOC single point with density of states (14 atoms, 4×4×4 k-mesh, 8×8×8 k-mesh for the density of states): 2.3 min on 16 vCPUs (Intel Xeon).", "Together these used 2.7 vCPU-hours."]}}